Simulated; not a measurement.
{"formula": "HfCoB3", "space_group": "Cmcm", "property": "relaxed structure and formation energy", "method": {"name": "r²SCAN", "program": "dft", "known_error": "On alloys and other crystals with few anions or none in our tests, it missed measured formation enthalpies by 0.05 eV per atom and volumes by 1.5% on average. Its competing phases and elements may have used any of our builds. Put on one zero, their energies agreed within 0.13 meV per atom in nine of ten, but about one magnetic run in fifty ended in another state."}, "notes": ["A learned potential took the relaxation's first steps, and DFT finished it. No distortion of lower symmetry was looked for, except any that an order of spins or orbitals brings, so the crystal may be unstable against one.", "The values with spin–orbit coupling rest on a further run, with no atom moved. All the others leave it out.", "The hull is built from a list of measured and predicted phases of these elements, in the same method. Most of those were relaxed by a learned potential and then loosely by DFT, which in a few left the potential's cell as it was.", "In our tests the cohesive energies of 22 transition metals missed by 0.4 eV per atom on average, and a compound carries its elements' errors in proportion.", "The states at the Fermi level are averaged over about 0.1 eV.", "A label such as B1 counts that element's sites, in the structure's order.", "The formation energy is relative to hcp Hf, ferromagnetic fcc Co (lower in r²SCAN than its usual form) and α-rhombohedral B.", "Our list of phases has no other structure of this formula, so none was compared.", "r²SCAN puts the magnetic metals Cr, Fe and Co too low in energy beside many of their compounds, so one that has been made can seem unstable, most of all where that element is among its competing phases. In our tests, the formation energies of CoSb, Co₂P, Zr₂Co, HfCo₂, FeGe, FeSi and Cr₃Si lay about 0.1 to 0.2 eV per atom above measured ones, but those of Pt's alloys with Cr or Fe (CrPt₃, FePt, FePt₃ and Fe₃Pt) lay about as far below."], "values": {"formation_energy_eV_per_atom": -0.662, "energy_above_hull_meV_per_atom": 94, "cohesive_energy_eV_per_atom": 6.59, "band_gap_eV": 0.0, "states_at_fermi_level_per_eV_per_atom": 0.14, "unenhanced_sommerfeld_coefficient_mJ_per_K2_per_mol_of_atoms": 0.33, "density_g_per_cm3": 9.87, "volume_Å3_per_atom": 9.08, "magnetic_order": "none", "formation_energy_with_spin_orbit_eV_per_atom": -0.663, "band_gap_with_spin_orbit_eV": 0.0, "states_at_fermi_level_with_spin_orbit_per_eV_per_atom": 0.14, "dimensions_of_bonding": 3, "is_polar": false, "nearest_neighbours_Å": {"B–B": 1.79, "Co–B": 1.98, "Hf–B": 2.45}, "neighbours": {"Hf": "12 B at 2.45 to 2.49 Å, 2 Co at 2.76 Å and 6 Hf (2 at 3.10, 2 at 3.17 and 2 at 3.30 Å)", "Co": "7 B (1 at 1.98, 2 at 2.11 and 4 at 2.30 Å), 4 Co at 2.75 Å and 2 Hf at 2.76 Å", "B1": "3 B (2 at 1.79 and 1 at 1.89 Å), 2 Co at 2.11 Å and 4 Hf at 2.46 Å", "B2": "3 B (2 at 1.79 and 1 at 1.89 Å) and 6 Hf (4 at 2.45 and 2 at 2.47 Å)", "B3": "2 B at 1.79 Å (119° apart), 5 Co (1 at 1.98 and 4 at 2.30 Å) and 2 Hf at 2.49 Å"}, "lowest_mixture_of_other_formulas": [{"formula": "HfB2", "space_group": "P6/mmm", "share_of_atoms": 0.6, "formation_energy_eV_per_atom": -1.07, "structure_is_from": "the Materials Project"}, {"formula": "CoB", "space_group": "Pnma", "share_of_atoms": 0.4, "formation_energy_eV_per_atom": -0.287, "structure_is_from": "the Materials Project"}], "energy_above_that_mixture_meV_per_atom": 94}, "structure": {"cell": {"a": 3.299, "b": 17.771, "c": 3.098}, "sites": [["Hf", "4c", 0, 0.0778, 0.25], ["Co", "4c", 0, 0.7939, 0.25], ["B", "4c", 0, 0.3683, 0.25], ["B", "4c", 0, 0.4745, 0.25], ["B", "4c", 0, 0.6826, 0.25]], "relaxed_in": "r²SCAN", "before_relaxation": {"source": "a calculated one from the Alexandria database", "space_group": "Cmcm", "cell": {"a": 3.321, "b": 17.843, "c": 3.108}, "sites": [["Hf", "4c", 0, 0.0776, 0.25], ["Co", "4c", 0, 0.7942, 0.25], ["B", "4c", 0, 0.3687, 0.25], ["B", "4c", 0, 0.4745, 0.25], ["B", "4c", 0, 0.6819, 0.25]]}}, "notes_on_the_results": {"notes": ["No lower state came from starting with parallel or opposed spins.", "Its electrons could fill whole bands, but these overlap the next by at least 0.81 eV."]}, "run_times": {"relaxation_and_ground_state": ["The learned potential PET-OMat, first guess at the structure, which DFT may not use (10 atoms): 12 s on 4 vCPUs (AMD EPYC).", "r²SCAN single point, 8 runs (10 atoms): from 8 s (336 k-points, light settings) to 25 s (336 k-points, spin-polarised, light settings) on 4 vCPUs, summing to 2.0 min.", "r²SCAN single point, 4 runs (20 atoms, spin-polarised, light settings): from 12 s (168 k-points) to 29 s (240 k-points) on 16 vCPUs (AMD EPYC), summing to 79 s.", "r²SCAN relaxation (10 atoms, 480 k-points, 6 steps): 9 s on 16 vCPUs (AMD EPYC).", "r²SCAN single point with band energies (10 atoms, 528 k-points, bands at 398 k-points): 9 s on 16 vCPUs (AMD EPYC).", "r²SCAN single point with density of states (10 atoms, 196 k-points, 1,568-point k-mesh for the density of states): 8 s on 16 vCPUs (AMD EPYC).", "r²SCAN+SOC single point with density of states (10 atoms, 196 k-points, 1,568-point k-mesh for the density of states): 19 s on 16 vCPUs (AMD EPYC).", "Together these used 42 vCPU-minutes."]}}